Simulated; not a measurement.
{"formula": "Mn2B", "space_group": "I4/mcm", "property": "a calculation that gave no result", "of": {"calculation": "magnetocrystalline anisotropy", "settings": {"functional": "r2SCAN", "self-consistent": false}}, "method": {"name": "magnetocrystalline anisotropy, for the crystal as relaxed in r²SCAN", "program": "dft"}, "notes": ["The remaining notes are on the crystal's structure and ground state.", "r²SCAN can give a metal moments that are too large, or that the real one lacks, and can choose the wrong order."], "caution": "The crystal's structure or ground state is in some doubt; see the notes after the results.", "structure": {"cell": {"a": 5.097, "c": 4.229}, "sites": [["Mn", "8h", 0.1625, 0.6625, 0], ["B", "4a", 0, 0, 0.25]], "relaxed_in": "r²SCAN", "starting_structure": "a measured one from the Crystallography Open Database"}, "ground_state": {"method": "r²SCAN", "program": "dft", "energy_above_hull_meV_per_atom": 40, "magnetic_order": "ferrimagnetic"}, "notes_on_the_results": {"notes": ["The anisotropy is not settled, since the spins' response to spin–orbit coupling comes out unstable. An unstable response may be the method's fault, or the calculated collinear order may be no minimum.", "The remaining notes are on the crystal's structure and ground state.", "In its magnetic order, a distortion strains the crystal by up to 1.0% and shifts atoms by up to 0.01 Å, which is averaged out in the structure that is given."]}, "run_times": {"this_calculation": ["r²SCAN single point with force-theorem magnetic anisotropy, stopped by an error, 3 runs (6 atoms, 9×9×9 k-mesh, spin-polarised): 14 to 46 s each on 16 vCPUs (AMD EPYC), summing to 88 s."]}}